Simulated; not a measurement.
{"formula": "Ca2SnSe3", "space_group": "P-3m1", "property": "effective masses", "method": {"name": "r²SCAN+rVV10 without spin–orbit coupling or phonons, as the bare bands' conductivity masses, averaged over each edge's carriers at 300 K", "program": "The DFT code and BoltzTraP2 26.3.1", "known_error": "In our tests against HSE06 with spin–orbit coupling, r²SCAN's mean masses were 8% off for the electrons of 12 semiconductors and 13% off for the holes of nine, which were mostly too light."}, "notes": ["A carrier's mass is the harmonic mean over directions.", "The distance to the next band is the least at one k-point, among the states within 0.1 eV of the edge.", "Spin–orbit coupling on its heavy atoms can change the masses markedly.", "The remaining notes are on the crystal's structure and ground state.", "The gap in r²SCAN+rVV10 is typically 20 to 30% too narrow, by our tests."], "structure": {"cell": {"a": 4.199, "c": 10.391}, "sites": [["Ca", "2d", "1/3", "2/3", 0.3366], ["Sn", "1a", 0, 0, 0], ["Se", "1b", 0, 0, 0.5], ["Se", "2d", "1/3", "2/3", 0.8265]], "relaxed_in": "r²SCAN+rVV10", "starting_structure": "a calculated one from the Open Quantum Materials Database"}, "values": {"electron_mass_mₑ": 0.31, "electron_masses_by_direction_mₑ": {"in the ab plane": 0.23, "along c": 0.83}, "electron_density_of_states_mass_mₑ": 0.32, "effective_density_of_conduction_states_at_300_K_per_cm3": 4.6e+18, "conduction_bottom_at": "A", "distance_to_the_next_conduction_band_eV": 0.98, "hole_mass_mₑ": 0.45, "hole_masses_by_direction_mₑ": {"in the ab plane": 0.66, "along c": 0.28}, "hole_density_of_states_mass_mₑ": 0.45, "effective_density_of_valence_states_at_300_K_per_cm3": 7.5e+18, "valence_top_at": "A", "distance_to_the_next_valence_band_eV": 1.16}, "ground_state": {"method": "r²SCAN+rVV10", "program": "dft", "energy_above_hull_meV_per_atom": 48, "magnetic_order": "none"}, "run_times": {"this_property": ["r²SCAN+rVV10 single point with band energies, 4 runs (6 atoms, 72 k-points): from 13 s (bands at 50 k-points) to 15 s (bands at 117 k-points) on 4 vCPUs (Intel Xeon), summing to 56 s.", "r²SCAN+rVV10 single point with band energies, 2 runs (6 atoms, 72 k-points, bands at 320 k-points): 4 to 9 s each on 16 vCPUs.", "BoltzTraP2, band interpolation and Boltzmann transport (6 atoms, 2 bands, 329 irreducible k-points): 19 s on 4 vCPUs (AMD EPYC).", "Together these used 8.5 vCPU-minutes."]}}